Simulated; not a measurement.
{"subject": "A step of wet etching: the Si–Si bond of Si(SiH₃)₂(OH)–SiH₃, attacked in water by two HF, with 3 further water molecules", "context": "The cluster is a free molecule that stands for one site of silicon, with no lattice to hold it. The etchant is met in concentrated HF. Clusters and etchants are crossed systematically, so this needn't be a workable etch, and one step's rate isn't a film's etch rate.", "cluster_smiles": "O[Si:1]([SiH3])([SiH3])[SiH3:2]", "etchant_smiles": "[FH:3].F", "numbered_atoms": "1 is the centre, 2 leaves it, and 3 or an atom like it attacks. Protons on N, O, S and halogens are free to move, so the names are of the starting forms.", "total_charge": 0, "method": {"search": "A learned potential (OrbMol-v2), with a correction for the solvent that we fitted to DFT, searched at random for the complexes, intermediates and saddles, with protons passing directly or by way of the other molecules. It kept only paths on which the named etchant breaks the named bond, though a water may bind the centre too, and which leave the cluster's other bonds whole. So an attack by another of the molecules, on another bond or on a capping group may be faster. Most of that search ran on a quicker network that we taught to copy the potential, which then refined the lowest. All structures are closed shells, so no path by way of radicals, or of the solid's own electrons and holes, was searched.", "structures_and_vibrations": "B3LYP-D4 in PySCF, in a C-PCM continuum of water with SMD's radii (but at least 2 Å for metals), then converged the lowest candidates, followed each saddle downhill to both its ends by relaxations in short steps, and gave the vibrations, by differences of its forces. Its basis is def2-SVP on H to F, and def2-TZVP on heavier atoms without the main groups' f functions, with diffuse functions on N, chalcogens and halogens. Every structure, vibration and energy here is from DFT or beyond. ", "energies": "Final energies are single points by PySCF, in the def2-TZVPD basis with density fitting, in SMD's continuum of water at 25 °C, with SMD18's radii for Br and I and at least 2 Å for each metal. Elements past Kr have def2's scalar-relativistic core potentials, and there is no other relativity, no spin–orbit coupling and no counterpoise correction. The second continuum is C-PCM, with 1.2 times the van der Waals radii (1.32 Å for H, and at least 2.4 Å for metals) and no surface tensions. The values in a vacuum are on the same structures. There most ions with two or more negative charges don't bind their last electrons, which only the basis holds in. CCSD(T) is a composite estimate of its basis limit in a vacuum, with ωB97M-V's solvation energy added: Hartree–Fock in quadruple zeta, MP2's correlation extrapolated from triple and quadruple zeta (both by PySCF), and Psi4's DLPNO-CCSD(T) less its local MP2 in triple zeta, with its normal cut-offs, but for a tight one on pairs and looser ones on triples. The bases are jun-cc-pV(n+d)Z for H, B to F and Al to Cl, cc-pwCVnZ for the d block, and aug-cc-pwCVnZ less its highest diffuse shell for the heavier p block, with core potentials from Cu on. The d block's outer cores and the heavier p block's d shells are correlated, and other cores are frozen. On 14 small reactions of ours, the local approximation was 0.014 eV (0.6% of their mean size) from canonical CCSD(T) on average, and at most 0.04 eV (3%), and bound every complex a little too weakly.", "charges_and_bond_orders": "Charges, Wiberg's bond orders (both in intrinsic atomic orbitals) and frontier levels are ωB97M-V's in SMD. Atoms are numbered by their lines in that point's own structure, and angles are in degrees.", "free_energies": "A free energy adds to each method's energy the zero-point and thermal terms of a rigid rotor and harmonic oscillator, with Grimme's free-rotor entropy for soft modes, at 1 mol/L. Each state is the lowest arrangement that was found for it, with no symmetry number or entropy of conformers, so values are for one bond. Changes of conformer and of hydrogen bonds, the moves of protons away from an intermediate's centre or within the reactants' and products' complexes, and a metal's uptake of water are all taken to be fast.", "barriers_and_rates": "The barrier is the largest rise in free energy along the path, from the separate reactants, their complex, or any intermediate that is reached before that rise's top. B3LYP-D4, with estimated thermal terms, judges which minima off the path are so reached. But where such a minimum seemed deep enough to raise the barrier, and its way in lay within about 30 kJ/mol of that top, ωB97M-V at 25 °C settles it for all methods. Every method's barrier is along the path that is lowest by ωB97M-V, which needn't be its own lowest. Rates are Eyring's, with no tunnelling or recrossing. The continuum is that of pure water at 25 °C at every temperature, which is a rough stand-in for a hot or concentrated bath, and its own entropy is counted in the energy. Bringing molecules together costs a gas's entropy here, so a barrier from the separate reactants probably grows too fast with temperature, by roughly 15 kJ/mol in 100 K, and these rates give no reliable activation energy."}, "known_errors": "These calculations missed their check against measurements, in every method. On 31 measured rates of molecules in water, ωB97M-V's barriers are 13 kJ/mol (17%) off on average, which is over a hundredfold in rate. It orders 49 of 53 clearly different pairs of molecules' rates rightly, but its differences are about as far off as the measured ones are large. Against 19 etch rates of Si, Ge and their compounds, each taken as one site's barrier, it's 27 kJ/mol (30%) off, and orders only 16 of 21 clear pairs rightly, so it doesn't predict selectivities. Its 22 activation energies are 30 kJ/mol (51%) too low on average. No molecule tested an oxidation, fluoride's attack on Si, or any bond of Si or Ge but Si–O, and nothing tested HfO₂, ZrO₂, a low-k film or any III–V compound but AlN. For Si–Si and Si–H bonds, ωB97M-V's barriers are 4 kJ/mol (5%) off on average against five etch rates of silicon, in baths with no oxidant. In our own tests, three new searches in place of the one, with an earlier and less thorough way of following them up, moved 102 barriers by 4 kJ/mol (6%) on average, 13 of them by over 10, and by at most 26. Converging and vibrating the structures again in a triple-zeta basis on every atom moved 21 smaller cases' barriers by 1.2 kJ/mol (1.4%) on average, and by at most 4. The forces leave out the grid's response. Adding it, on a finer grid, moved 34 structures' free energies by 0.3 kJ/mol on average (0.4% of a typical barrier), and by at most 3.", "separate_reactants": {"about": "The zero of every level is the cluster alone at 1 mol/L, and the etchant together with its waters at 1 mol/L, each in the continuum. That leaves out the coming together of HF and HF from a dilute bath, whose free energy is +4 kJ/mol by ωB97M-V at 1 mol/L, from three waters round each.", "cluster": {"centre": "Si2", "centre's_charge": 0.52, "centre's_neighbours": [{"atoms": "Si2–Si5", "group": "SiH₃, which leaves", "length_ang": 2.355, "bond_order": 0.95, "charge": 0.36}, {"atoms": "Si2–O1", "group": "OH", "length_ang": 1.682, "bond_order": 0.74, "charge": -0.9, "hydrogen_bonds_accepted": 0, "angle_from_the_leaving_atom": 111}, {"atoms": "Si2–Si3", "group": "SiH₃", "length_ang": 2.348, "bond_order": 0.97, "charge": 0.39, "angle_from_the_leaving_atom": 110}, {"atoms": "Si2–Si4", "group": "SiH₃", "length_ang": 2.355, "bond_order": 0.95, "charge": 0.36, "angle_from_the_leaving_atom": 109}], "highest_filled_eV": -9.275, "lowest_empty_eV": 0.667}, "etchant_with_its_waters": {"molecules": "2 HF + 3 H₂O", "highest_filled_eV": -11.835}}, "mechanism": "associative: the centre takes a new group, and the bond breaks afterwards", "lowest_path_found": [{"point": "the reactants' complex", "molecules": "Si₄H₁₀O + 2 HF + 3 H₂O", "free_energy_at_25_C_kJ_per_mol": {"ωB97M-V": 29.3, "PBE0-D3(BJ)": 24.3, "r²SCAN-D4": 24.6, "LC-ωPBE-D3(BJ)": 26.8, "ωB97M-V in C-PCM": 35.2}, "energy_without_thermal_terms_by_ωB97M-V_kJ_per_mol": -25.3, "centre": "Si2", "centre's_charge": 0.49, "centre's_neighbours": [{"atoms": "Si2–Si5", "group": "SiH₃, which leaves", "length_ang": 2.354, "bond_order": 0.96, "charge": 0.38}, {"atoms": "Si2–O1", "group": "OH", "length_ang": 1.693, "bond_order": 0.71, "charge": -0.85, "hydrogen_bonds_accepted": 1, "angle_from_the_leaving_atom": 110}, {"atoms": "Si2–Si3", "group": "SiH₃", "length_ang": 2.356, "bond_order": 0.96, "charge": 0.36, "angle_from_the_leaving_atom": 110}, {"atoms": "Si2–Si4", "group": "SiH₃", "length_ang": 2.348, "bond_order": 0.98, "charge": 0.39, "angle_from_the_leaving_atom": 111}], "imaginary_modes_counted_as_real_per_cm": ["25i"]}, {"point": "saddle 1", "what": "Between the two ends of its descents, Si2–F6 forms, H22 moves from F6 to O9, H26 moves from O9 to F7 and H28 moves from F7 to O8.", "unstable_mode_per_cm": "135i", "that_mode_mostly_changes": ["Si2–F6", "F7–H26", "F6–H22", "O9–H26", "F7–H28"], "free_energy_at_25_C_kJ_per_mol": {"ωB97M-V": 70.4, "PBE0-D3(BJ)": 71.6, "r²SCAN-D4": 63.6, "LC-ωPBE-D3(BJ)": 73.7, "ωB97M-V in C-PCM": 83.4}, "energy_without_thermal_terms_by_ωB97M-V_kJ_per_mol": 10.0, "centre": "Si2", "centre's_charge": 0.64, "centre's_neighbours": [{"atoms": "Si2–Si5", "group": "SiH₃, which leaves", "length_ang": 2.408, "bond_order": 0.88, "charge": 0.23}, {"atoms": "Si2–O1", "group": "OH", "length_ang": 1.719, "bond_order": 0.66, "charge": -0.83, "hydrogen_bonds_accepted": 1, "angle_from_the_leaving_atom": 99}, {"atoms": "Si2–Si3", "group": "SiH₃", "length_ang": 2.352, "bond_order": 0.94, "charge": 0.36, "angle_from_the_leaving_atom": 99}, {"atoms": "Si2–Si4", "group": "SiH₃", "length_ang": 2.35, "bond_order": 0.94, "charge": 0.37, "angle_from_the_leaving_atom": 99}, {"atoms": "Si2–F6", "group": "F", "length_ang": 2.065, "bond_order": 0.21, "charge": -0.64, "hydrogen_bonds_accepted": 1, "angle_from_the_leaving_atom": 179}], "other_changing_bonds": [{"atoms": "F6–H22", "length_ang": 1.421, "bond_order": 0.2}, {"atoms": "F7–H26", "length_ang": 1.225, "bond_order": 0.33}, {"atoms": "F7–H28", "length_ang": 1.45, "bond_order": 0.19}, {"atoms": "O8–H28", "length_ang": 1.03, "bond_order": 0.64}, {"atoms": "O9–H22", "length_ang": 1.037, "bond_order": 0.63}, {"atoms": "O9–H26", "length_ang": 1.133, "bond_order": 0.49}]}, {"point": "intermediate 1", "what": "an adduct", "molecules": "Si₄H₁₀OF⁻ + HF + H₃O⁺ + 2 H₂O", "free_energy_at_25_C_kJ_per_mol": {"ωB97M-V": 64.7, "PBE0-D3(BJ)": 67.1, "r²SCAN-D4": 58.0, "LC-ωPBE-D3(BJ)": 72.1, "ωB97M-V in C-PCM": 75.7}, "energy_without_thermal_terms_by_ωB97M-V_kJ_per_mol": -1.2, "centre": "Si2", "centre's_charge": 0.69, "centre's_neighbours": [{"atoms": "Si2–Si5", "group": "SiH₃, which leaves", "length_ang": 2.457, "bond_order": 0.83, "charge": 0.19}, {"atoms": "Si2–O1", "group": "OH", "length_ang": 1.729, "bond_order": 0.64, "charge": -0.82, "hydrogen_bonds_accepted": 1, "angle_from_the_leaving_atom": 94}, {"atoms": "Si2–Si3", "group": "SiH₃", "length_ang": 2.352, "bond_order": 0.94, "charge": 0.34, "angle_from_the_leaving_atom": 93}, {"atoms": "Si2–Si4", "group": "SiH₃", "length_ang": 2.351, "bond_order": 0.94, "charge": 0.33, "angle_from_the_leaving_atom": 92}, {"atoms": "Si2–F6", "group": "F", "length_ang": 1.918, "bond_order": 0.28, "charge": -0.62, "hydrogen_bonds_accepted": 2, "angle_from_the_leaving_atom": 177}]}, {"point": "saddle 2", "what": "Between the two ends of its descents, Si2–Si5 breaks.", "unstable_mode_per_cm": "64i", "that_mode_mostly_changes": ["Si2–Si5"], "free_energy_at_25_C_kJ_per_mol": {"ωB97M-V": 104.3, "PBE0-D3(BJ)": 109.0, "r²SCAN-D4": 104.6, "LC-ωPBE-D3(BJ)": 122.0, "ωB97M-V in C-PCM": 118.0}, "energy_without_thermal_terms_by_ωB97M-V_kJ_per_mol": 44.2, "centre": "Si2", "centre's_charge": 1.07, "centre's_neighbours": [{"atoms": "Si2–Si5", "group": "SiH₃, which leaves", "length_ang": 3.517, "bond_order": 0.09, "charge": -0.26}, {"atoms": "Si2–O1", "group": "OH", "length_ang": 1.68, "bond_order": 0.69, "charge": -0.86, "hydrogen_bonds_accepted": 1, "angle_from_the_leaving_atom": 71}, {"atoms": "Si2–Si3", "group": "SiH₃", "length_ang": 2.356, "bond_order": 0.94, "charge": 0.33, "angle_from_the_leaving_atom": 78}, {"atoms": "Si2–Si4", "group": "SiH₃", "length_ang": 2.362, "bond_order": 0.94, "charge": 0.36, "angle_from_the_leaving_atom": 81}, {"atoms": "Si2–F6", "group": "F", "length_ang": 1.652, "bond_order": 0.59, "charge": -0.58, "hydrogen_bonds_accepted": 1, "angle_from_the_leaving_atom": 170}]}, {"point": "intermediate 2", "what": "an intermediate with the bond broken and a new group on the centre", "molecules": "Si₃H₇OF + SiH₃⁻ + HF + H₃O⁺ + 2 H₂O", "free_energy_at_25_C_kJ_per_mol": {"ωB97M-V": 92.9, "PBE0-D3(BJ)": 94.7, "r²SCAN-D4": 86.1, "LC-ωPBE-D3(BJ)": 110.2, "ωB97M-V in C-PCM": 103.7}, "energy_without_thermal_terms_by_ωB97M-V_kJ_per_mol": 42.0, "centre": "Si2", "centre's_charge": 1.09, "centre's_neighbours": [{"atoms": "Si2–Si5", "group": "SiH₃, which leaves", "length_ang": 4.304, "bond_order": 0, "charge": -0.2}, {"atoms": "Si2–O1", "group": "OH", "length_ang": 1.655, "bond_order": 0.77, "charge": -0.86, "hydrogen_bonds_accepted": 1, "angle_from_the_leaving_atom": 40}, {"atoms": "Si2–Si3", "group": "SiH₃", "length_ang": 2.351, "bond_order": 0.95, "charge": 0.36, "angle_from_the_leaving_atom": 137}, {"atoms": "Si2–Si4", "group": "SiH₃", "length_ang": 2.359, "bond_order": 0.94, "charge": 0.33, "angle_from_the_leaving_atom": 72}, {"atoms": "Si2–F6", "group": "F", "length_ang": 1.642, "bond_order": 0.59, "charge": -0.59, "hydrogen_bonds_accepted": 0, "angle_from_the_leaving_atom": 109}], "imaginary_modes_counted_as_real_per_cm": ["10i"]}, {"point": "saddle 3", "what": "Between the two ends of its descents, H11 moves from O1 to Si5 and H24 moves from O8 to O1.", "unstable_mode_per_cm": "512i", "that_mode_mostly_changes": ["Si5–H11", "O1–H11"], "free_energy_at_25_C_kJ_per_mol": {"ωB97M-V": 87.3, "PBE0-D3(BJ)": 87.9, "r²SCAN-D4": 76.9, "LC-ωPBE-D3(BJ)": 102.3, "ωB97M-V in C-PCM": 97.5}, "energy_without_thermal_terms_by_ωB97M-V_kJ_per_mol": 44.7, "note": "By ωB97M-V, with the thermal terms, it lies under a neighbouring minimum, and so is no barrier from that side.", "centre": "Si2", "centre's_charge": 1.1, "centre's_neighbours": [{"atoms": "Si2–Si5", "group": "SiH₃, which leaves", "length_ang": 4.207, "bond_order": 0, "charge": -0.1}, {"atoms": "Si2–O1", "group": "OH", "length_ang": 1.641, "bond_order": 0.8, "charge": -0.89, "hydrogen_bonds_accepted": 1, "angle_from_the_leaving_atom": 38}, {"atoms": "Si2–Si3", "group": "SiH₃", "length_ang": 2.353, "bond_order": 0.94, "charge": 0.34, "angle_from_the_leaving_atom": 133}, {"atoms": "Si2–Si4", "group": "SiH₃", "length_ang": 2.36, "bond_order": 0.94, "charge": 0.32, "angle_from_the_leaving_atom": 73}, {"atoms": "Si2–F6", "group": "F", "length_ang": 1.645, "bond_order": 0.59, "charge": -0.6, "hydrogen_bonds_accepted": 0, "angle_from_the_leaving_atom": 115}], "other_changing_bonds": [{"atoms": "O1–H11", "length_ang": 1.132, "bond_order": 0.49}, {"atoms": "O1–H24", "length_ang": 1.471, "bond_order": 0.21}, {"atoms": "Si5–H11", "length_ang": 1.965, "bond_order": 0.41}, {"atoms": "O8–H24", "length_ang": 1.044, "bond_order": 0.61}]}, {"point": "the products' complex", "molecules": "Si₃H₇OF + SiH₄ + HF + 3 H₂O", "free_energy_at_25_C_kJ_per_mol": {"ωB97M-V": -85.4, "PBE0-D3(BJ)": -61.2, "r²SCAN-D4": -73.8, "LC-ωPBE-D3(BJ)": -70.9, "ωB97M-V in C-PCM": -84.9}, "energy_without_thermal_terms_by_ωB97M-V_kJ_per_mol": -132.9, "centre": "Si2", "centre's_charge": 1.11, "centre's_neighbours": [{"atoms": "Si2–Si5", "group": "SiH₄, which leaves", "length_ang": 4.141, "bond_order": 0, "charge": 0.57}, {"atoms": "Si2–O1", "group": "OH", "length_ang": 1.641, "bond_order": 0.8, "charge": -0.88, "hydrogen_bonds_accepted": 1}, {"atoms": "Si2–Si3", "group": "SiH₃", "length_ang": 2.355, "bond_order": 0.94, "charge": 0.34}, {"atoms": "Si2–Si4", "group": "SiH₃", "length_ang": 2.359, "bond_order": 0.93, "charge": 0.33}, {"atoms": "Si2–F6", "group": "F", "length_ang": 1.644, "bond_order": 0.59, "charge": -0.59, "hydrogen_bonds_accepted": 0}], "imaginary_modes_counted_as_real_per_cm": ["17i"]}], "barrier": {"at_25_C_kJ_per_mol": {"ωB97M-V": 104.3, "PBE0-D3(BJ)": 109.0, "r²SCAN-D4": 104.6, "LC-ωPBE-D3(BJ)": 122.0, "ωB97M-V in C-PCM": 118.0}, "range_over_the_methods_kJ_per_mol": 17.7, "that_range_as_percent_of_ωB97M-V's_barrier": 17, "by_ωB97M-V_it_runs": "from the separate reactants to saddle 2", "its_parts_by_ωB97M-V_kJ_per_mol": {"energy_in_a_vacuum": 69.5, "the_continuum": -25.2, "zero_point_energy": 5.1, "thermal_enthalpy": -0.7, "minus_T_times_entropy": 55.7}, "the_same_rise_by_the_structures'_B3LYP-D4_kJ_per_mol": 122.5}, "rates": [{"celsius": 25, "barrier_by_ωB97M-V_kJ_per_mol": 104.3, "log10_of_the_rate_per_second_with_1_mol_per_L_of_etchant_with_its_parts_together": {"ωB97M-V": -5.5, "PBE0-D3(BJ)": -6.3, "r²SCAN-D4": -5.5, "LC-ωPBE-D3(BJ)": -8.6, "ωB97M-V in C-PCM": -7.9}}, {"celsius": 80, "barrier_by_ωB97M-V_kJ_per_mol": 114.8, "log10_of_the_rate_per_second_with_1_mol_per_L_of_etchant_with_its_parts_together": {"ωB97M-V": -4.1, "PBE0-D3(BJ)": -4.8, "r²SCAN-D4": -4.2, "LC-ωPBE-D3(BJ)": -6.7, "ωB97M-V in C-PCM": -6.1}}], "another_path": {"mechanism": "associative: the centre takes a new group, and the bond breaks afterwards", "points": ["the reactants' complex", "saddle 1", "intermediate 1", {"point": "saddle 4", "what": "Between the two ends of its descents, Si2–Si5 breaks, H11 moves from O1 to Si5 and H27 moves from O10 to O1.", "unstable_mode_per_cm": "43i", "that_mode_mostly_changes": ["Si2–Si5", "Si5–H11"], "free_energy_at_25_C_kJ_per_mol": {"ωB97M-V": 109.2, "PBE0-D3(BJ)": 112.9, "r²SCAN-D4": 107.5, "LC-ωPBE-D3(BJ)": 127.5, "ωB97M-V in C-PCM": 122.1}, "energy_without_thermal_terms_by_ωB97M-V_kJ_per_mol": 50.2, "centre": "Si2", "centre's_charge": 1.09, "centre's_neighbours": [{"atoms": "Si2–Si5", "group": "SiH₃, which leaves", "length_ang": 3.646, "bond_order": 0.07, "charge": -0.23}, {"atoms": "Si2–O1", "group": "OH", "length_ang": 1.682, "bond_order": 0.67, "charge": -0.85, "hydrogen_bonds_accepted": 2, "angle_from_the_leaving_atom": 62}, {"atoms": "Si2–Si3", "group": "SiH₃", "length_ang": 2.36, "bond_order": 0.93, "charge": 0.33, "angle_from_the_leaving_atom": 80}, {"atoms": "Si2–Si4", "group": "SiH₃", "length_ang": 2.356, "bond_order": 0.94, "charge": 0.34, "angle_from_the_leaving_atom": 79}, {"atoms": "Si2–F6", "group": "F", "length_ang": 1.638, "bond_order": 0.61, "charge": -0.59, "hydrogen_bonds_accepted": 0, "angle_from_the_leaving_atom": 164}], "other_changing_bonds": [{"atoms": "O1–H11", "length_ang": 1.03, "bond_order": 0.65}, {"atoms": "Si5–H11", "length_ang": 2.236, "bond_order": 0.19}]}, "the products' complex"], "barrier_at_25_C_kJ_per_mol": {"ωB97M-V": 109.2, "PBE0-D3(BJ)": 112.9, "r²SCAN-D4": 107.5, "LC-ωPBE-D3(BJ)": 127.5, "ωB97M-V in C-PCM": 122.1}}, "net_reaction": {"about": "That bond's reaction with the neutral reagent, between separate molecules in the continuum with no explicit water, each at 1 mol/L but for water, which is pure. Against eight measured equilibria, ωB97M-V's net reactions are 28 kJ/mol (109%) too favourable for the four in which HF replaces a borate's OH, and 6 (47%) off on average for the rest. Against the NBS tables (Wagman et al., J. Phys. Chem. Ref. Data 11, Suppl. 2, 1982), ωB97M-V in SMD hydrates a lone HF 14 kJ/mol (43%) too weakly, and a water 4 kJ/mol (16%) too strongly, which by itself makes the side with HF too high.", "smiles": "F + O[Si]([SiH3])([SiH3])[SiH3] >> O[Si](F)([SiH3])[SiH3] + [SiH4]", "free_energy_at_25_C_kJ_per_mol": {"ωB97M-V": -133.3, "PBE0-D3(BJ)": -108.3, "r²SCAN-D4": -126.1, "LC-ωPBE-D3(BJ)": -116.9, "CCSD(T)": -126.3, "ωB97M-V in C-PCM": -134.7}, "energy_without_thermal_terms_by_ωB97M-V_kJ_per_mol": -126.2}, "other_saddles_or_held_points": {"about": "These are the structures' own B3LYP-D4 energies, with no thermal terms, above the reactants' complex. None is on the paths above.", "list": [{"between": ["the reactants' complex", "the products' complex"], "is_a_saddle": true, "energy_kJ_per_mol": 94.1, "changing_bonds_ang": ["O–H 1.04", "Si–Si 3.67", "Si–H 2.20", "O–H 1.38", "O–H 1.09"]}]}, "starts_in_the_search": 8277, "series": ["Si–SiH₃, with OH or SiH₃ on the centre, in which what changes is the number of SiH₃ groups on the centre", "Si(OH)–SiH₃, with SiH₃ or GeH₃ on the centre, in which what changes is the number of GeH₃ groups on the centre", "M(OH) with three M′H₃ groups, one of which leaves, in which what changes is the elements M and M′", "Si(SiH₃)(OH)R–SiH₃, in which what changes is the group R on the centre", "Si(SiH₃)₂(OH)–SiH₃ with each etchant"], "structures_ang": {"the separate cluster": ["O 1.769 0.957 -0.796", "Si 0.400 0.199 -0.180", "Si 0.738 -2.098 -0.523", "Si 0.139 0.630 2.121", "Si -1.545 0.896 -1.312", "H 1.812 1.925 -0.749", "H 1.955 -2.570 0.191", "H -0.440 -2.839 0.001", "H 0.890 -2.403 -1.970", "H 1.317 0.153 2.893", "H -0.026 2.088 2.373", "H -1.073 -0.075 2.619", "H -1.761 2.358 -1.143", "H -2.724 0.178 -0.758", "H -1.449 0.602 -2.767"], "the reactants' complex": ["O -0.865 -0.268 -1.152", "Si -0.373 1.335 -0.917", "Si 1.822 1.417 -0.064", "Si -1.877 2.235 0.646", "Si -0.479 2.521 -2.947", "F 2.324 -1.934 1.884", "F -0.659 -3.942 0.223", "O -1.634 -1.892 0.872", "O 1.717 -2.867 -0.263", "O -0.071 -0.959 2.828", "H -0.355 -0.813 -1.773", "H 1.854 1.091 1.386", "H 2.687 0.450 -0.790", "H 2.370 2.787 -0.253", "H -1.551 3.673 0.831", "H -1.748 1.543 1.956", "H -3.280 2.114 0.172", "H -1.859 2.500 -3.502", "H -0.077 3.933 -2.709", "H 0.443 1.926 -3.951", "H 1.576 -2.165 -0.919", "H 2.076 -2.313 0.968", "H -1.087 -1.539 1.634", "H -1.427 -1.284 0.117", "H 0.829 -1.235 2.549", "H 0.839 -3.313 -0.153", "H -0.061 0.010 2.789", "H -1.135 -3.010 0.539"], "saddle 1": ["O -0.581 -0.435 -1.150", "Si 0.124 1.051 -0.651", "Si 2.430 1.343 -1.007", "Si -0.815 2.162 1.195", "Si -0.716 2.470 -2.406", "F 0.815 -0.176 0.859", "F 0.410 -3.950 0.490", "O -1.494 -2.387 0.226", "O 2.066 -2.278 0.620", "O -2.228 -1.536 2.557", "H -1.085 -0.399 -1.977", "H 3.125 1.849 0.209", "H 3.047 0.034 -1.365", "H 2.737 2.292 -2.116", "H -1.492 3.437 0.822", "H 0.190 2.489 2.244", "H -1.855 1.300 1.827", "H -2.205 2.617 -2.460", "H -0.178 3.847 -2.180", "H -0.301 2.092 -3.793", "H 2.573 -2.238 -0.209", "H 1.550 -1.383 0.705", "H -1.765 -2.053 1.151", "H -1.113 -1.590 -0.296", "H -1.611 -1.812 3.255", "H 1.300 -3.109 0.542", "H -2.192 -0.565 2.564", "H -0.735 -3.073 0.342"], "intermediate 1": ["O -0.793 -0.427 -0.989", "Si 0.069 0.970 -0.446", "Si 2.340 1.251 -0.991", "Si -0.867 2.411 1.157", "Si -0.683 2.385 -2.308", "F 0.567 -0.199 0.991", "F 0.144 -4.070 0.133", "O -1.772 -2.336 0.357", "O 1.825 -2.464 0.638", "O -1.312 -1.232 2.608", "H -1.239 -0.341 -1.845", "H 3.306 0.463 -0.175", "H 2.585 0.904 -2.421", "H 2.689 2.691 -0.833", "H -2.335 2.162 1.248", "H -0.698 3.825 0.714", "H -0.318 2.304 2.538", "H -0.653 1.724 -3.654", "H -2.083 2.905 -2.174", "H 0.170 3.606 -2.450", "H 2.450 -2.348 -0.096", "H 1.372 -1.585 0.758", "H -1.676 -1.996 1.326", "H -1.387 -1.562 -0.219", "H -0.528 -0.777 2.223", "H 0.917 -3.374 0.337", "H -0.967 -1.800 3.314", "H -1.124 -3.093 0.259"], "saddle 2": ["O 0.700 0.693 0.905", "Si -0.718 -0.150 1.224", "Si -1.718 -1.035 -0.718", "Si -0.550 -1.521 3.140", "Si 1.746 -2.395 0.101", "F -1.684 1.116 1.666", "F 1.144 1.919 -2.821", "O 0.556 2.861 -0.512", "O -1.937 3.297 -0.236", "O 1.797 -0.358 -2.572", "H 1.346 0.056 0.499", "H -3.193 -0.845 -0.633", "H -1.439 -2.485 -0.857", "H -1.220 -0.311 -1.915", "H -1.198 -0.814 4.278", "H -1.258 -2.804 2.913", "H 0.869 -1.781 3.485", "H 0.808 -3.186 0.994", "H 1.875 -3.402 -1.029", "H 3.047 -2.676 0.831", "H -2.165 4.186 0.082", "H 1.414 0.906 -2.696", "H 0.672 2.039 0.077", "H -0.448 3.105 -0.450", "H 1.262 -0.924 -3.154", "H -2.150 2.696 0.501", "H 1.682 -0.742 -1.656", "H 0.759 2.554 -1.448"], "intermediate 2": ["O 0.386 0.687 -0.181", "Si 1.031 0.390 -1.676", "Si 2.399 2.213 -2.251", "Si -0.665 -0.227 -3.195", "Si -2.575 -0.282 0.576", "F 2.023 -0.908 -1.519", "F 1.608 -2.200 1.987", "O 1.399 0.376 2.162", "O -0.650 0.833 3.601", "O -0.124 -2.633 0.394", "H -0.528 0.250 0.038", "H 1.549 3.414 -2.457", "H 3.140 1.920 -3.505", "H 3.370 2.481 -1.158", "H -0.089 -0.284 -4.565", "H -1.746 0.791 -3.171", "H -1.225 -1.558 -2.851", "H -3.491 -1.487 0.652", "H -2.853 0.298 1.960", "H -3.449 0.647 -0.240", "H -1.434 0.673 3.038", "H 0.846 -2.410 1.303", "H 1.547 -0.615 2.180", "H 1.081 0.574 1.212", "H -0.764 -1.868 0.380", "H -0.720 1.761 3.878", "H -0.652 -3.413 0.632", "H 0.588 0.577 2.775"], "saddle 3": ["O -0.721 0.277 -0.738", "Si 0.163 0.383 -2.116", "Si 1.476 2.335 -2.038", "Si 1.308 -1.640 -2.526", "Si -1.060 -2.378 0.813", "F -0.881 0.567 -3.373", "F 1.186 1.844 2.187", "O -1.203 1.901 1.115", "O -2.710 0.485 2.630", "O 1.796 -0.317 1.317", "H -0.771 -0.707 -0.182", "H 0.629 3.508 -1.693", "H 2.141 2.585 -3.344", "H 2.518 2.170 -0.991", "H 0.353 -2.770 -2.669", "H 2.249 -1.935 -1.416", "H 2.086 -1.514 -3.788", "H -0.042 -3.203 1.568", "H -2.103 -2.197 1.903", "H -1.726 -3.443 -0.024", "H -2.559 -0.448 2.383", "H 1.462 0.916 1.839", "H -0.328 1.986 1.585", "H -1.016 1.281 0.297", "H 0.985 -0.817 1.072", "H -3.659 0.634 2.486", "H 2.256 -0.872 1.968", "H -1.829 1.368 1.734"], "the products' complex": ["O -0.908 0.011 0.232", "Si -1.901 -0.152 -1.064", "Si -1.419 1.595 -2.567", "Si -1.859 -2.349 -1.925", "Si 2.236 0.006 -0.947", "F -3.441 0.089 -0.542", "F 1.513 -0.982 3.512", "O -0.314 -2.009 1.779", "O 1.899 1.348 3.083", "O 0.055 2.277 1.414", "H -0.685 -0.777 0.821", "H -0.207 1.253 -3.353", "H -1.178 2.859 -1.823", "H -2.559 1.786 -3.501", "H -0.585 -2.588 -2.648", "H -2.992 -2.537 -2.868", "H -1.982 -3.333 -0.816", "H 1.709 1.388 -1.041", "H 3.610 -0.025 -1.512", "H 2.285 -0.425 0.469", "H 1.206 1.720 2.457", "H 1.376 -0.913 -1.727", "H 0.378 -1.694 2.402", "H 0.106 -2.718 1.267", "H 1.831 1.868 3.899", "H 1.669 0.025 3.336", "H -0.316 1.484 0.955", "H 0.475 2.795 0.710"], "saddle 4": ["O -0.024 -0.199 0.862", "Si 0.914 1.163 1.164", "Si 2.519 1.464 -0.541", "Si -0.441 3.025 1.664", "Si -1.262 1.211 -1.761", "F 1.704 0.717 2.528", "F -0.919 -3.853 1.288", "O -1.531 -1.846 2.438", "O 0.071 -2.169 -2.563", "O 0.766 -2.470 -0.151", "H -0.596 0.091 0.056", "H 3.886 1.546 0.043", "H 2.471 0.323 -1.490", "H 2.240 2.724 -1.273", "H -1.798 2.576 2.070", "H -0.546 3.902 0.472", "H 0.157 3.809 2.780", "H -1.265 0.210 -2.920", "H -2.692 1.697 -1.913", "H -0.553 2.341 -2.484", "H 0.487 -2.377 -1.153", "H -0.391 -1.309 -2.643", "H -2.475 -1.636 2.351", "H -1.046 -1.137 1.944", "H 0.160 -3.125 0.298", "H 0.837 -2.100 -3.156", "H 0.557 -1.576 0.280", "H -1.233 -3.002 1.808"]}, "run_times": ["search by a learned potential (OrbMol-v2) plus a model of solvation (28 atoms): 922 s on 32 vCPUs (AMD EPYC).", "convergence of saddles, with the descents to their ends, by B3LYP-D4 in C-PCM water, in PySCF, 5 runs (28 atoms): 658 to 1,274 s each on 8 vCPUs (AMD EPYC, Intel Xeon).", "relaxation of the lowest candidates by B3LYP-D4 in C-PCM water, in PySCF, 7 runs (28 atoms): 91 to 740 s each on 8 vCPUs (AMD EPYC, Intel Xeon).", "vibrations by B3LYP-D4 in C-PCM water, in PySCF, 9 runs (28 atoms): 419 to 723 s each on 32 vCPUs (AMD EPYC, Intel Xeon).", "def2-TZVPD single points in PySCF, in four functionals in SMD water, and in ωB97M-V also in C-PCM and a vacuum, 17 runs (2 to 28 atoms): 11 to 1,276 s each on 4 vCPUs (AMD EPYC, Intel Xeon).", "search by a learned potential (OrbMol-v2) plus a model of solvation, 6 runs (12 to 28 atoms): 21 to 895 s each on 16 vCPUs (AMD EPYC, Intel Xeon).", "relaxation of the lowest candidates by B3LYP-D4 in C-PCM water, in PySCF, 6 runs (2 to 15 atoms): 12 to 141 s each on 4 vCPUs (AMD EPYC).", "vibrations by B3LYP-D4 in C-PCM water, in PySCF (15 atoms): 125 s on 16 vCPUs (AMD EPYC).", "vibrations by B3LYP-D4 in C-PCM water, in PySCF, 5 runs (2 to 13 atoms): 7 to 212 s each on 4 vCPUs (AMD EPYC).", "search by a learned potential (OrbMol-v2) plus a model of solvation, 2 runs (2 to 5 atoms): 11 to 16 s each on 4 vCPUs (AMD EPYC)."]}